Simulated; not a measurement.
{"series": "Wet etching by HF, with 6 further water molecules: M(OH)₂ with two M′H₃ groups, one of which leaves", "what_changes": "the elements M and M′", "about": "These values are gathered from the members' own records, and the series may have further members that aren't given here. A pair of members is compared in the methods that have both. The methods disagree on it if two put it in opposite orders, each by more than any stated margin, and it's otherwise too close to tell if one is within that margin. Signs are counted likewise. A percentage is null where the mean size is within the margin. Agreement between methods doesn't show that they're right.", "quantities": [{"quantity": "the free-energy barrier at 25 °C, in kJ/mol, as the largest rise from the separate reactants, their complex or an intermediate", "methods_and_checks": ["Each cluster is a free molecule, whose name gives the bond that breaks after a dash, or as atoms 1 and 2 of its SMILES, and one step's rate isn't a film's etch rate. The functionals' values are def2-TZVPD single points by PySCF 2.15.1, in SMD water unless another continuum is named, on B3LYP-D4's structures, which a learned potential proposed, and with B3LYP-D4's vibrations. Any CCSD(T) is Psi4 1.11's DLPNO, with MP2's correction to the basis limit and ωB97M-V's solvation. The separate reactants are the cluster alone, and the etchant with its waters, each at 1 mol/L but for water, which is pure. Every method's barrier is along the path whose top is the lowest found by ωB97M-V, though it may start from a minimum beside that path, and every method's highest free energy is on that same path, which needn't be the lowest by the other methods. These calculations missed their check against measurements. ωB97M-V's barriers are 13 kJ/mol (17%) off on average for molecules in water, and order 49 of 53 clearly different pairs rightly, but its differences are about as far off as the measured ones are large. Against films' etch rates it's 27 kJ/mol (30%) off for Si, Ge and their compounds, and 44 (54%) too low for metals' oxides. It orders only 24 of 35 clear pairs of films rightly, and wrongly makes nitride faster than silica in dilute HF, and Ge slower than Si in H₂O₂."], "members": [{"member": "Si(SiH₃)(OH)₂–SiH₃", "note": "Associative. Its record lists a doubt.", "ωB97M-V": 62.9, "PBE0-D3(BJ)": 69.2, "r²SCAN-D4": 62.9, "LC-ωPBE-D3(BJ)": 88.5, "ωB97M-V in C-PCM": 71.1}, {"member": "Si(GeH₃)(OH)₂–GeH₃", "note": "Associative.", "ωB97M-V": 54.5, "PBE0-D3(BJ)": 57.6, "r²SCAN-D4": 48.5, "LC-ωPBE-D3(BJ)": 67.4, "ωB97M-V in C-PCM": 63.3}, {"member": "Ge(SiH₃)(OH)₂–SiH₃", "note": "Associative.", "ωB97M-V": 146.7, "PBE0-D3(BJ)": 140.0, "r²SCAN-D4": 137.1, "LC-ωPBE-D3(BJ)": 160.4, "ωB97M-V in C-PCM": 148.9}, {"member": "Ge(GeH₃)(OH)₂–GeH₃", "note": "Associative.", "ωB97M-V": 125.0, "PBE0-D3(BJ)": 126.2, "r²SCAN-D4": 118.2, "LC-ωPBE-D3(BJ)": 147.0, "ωB97M-V in C-PCM": 130.8}], "agreement": {"margin": 4.0, "all methods": {"on_each_member's_sign": {"agree": 4, "disagree": 0}, "on_each_pair's_order": {"agree": 6, "disagree": 0}}, "PBE0-D3(BJ) against ωB97M-V": {"on_each_member's_sign": {"agree": 4, "disagree": 0}, "on_each_pair's_order": {"agree": 6, "disagree": 0}, "mean_difference": 0.975, "mean_absolute_difference_as_percent_of_the_mean_size": 4.4, "mean_absolute_difference_in_changes_between_members_as_percent_of_their_mean_size": 12.1}, "r²SCAN-D4 against ωB97M-V": {"on_each_member's_sign": {"agree": 4, "disagree": 0}, "on_each_pair's_order": {"agree": 6, "disagree": 0}, "mean_difference": -5.6, "mean_absolute_difference_as_percent_of_the_mean_size": 5.8, "mean_absolute_difference_in_changes_between_members_as_percent_of_their_mean_size": 8.7}, "LC-ωPBE-D3(BJ) against ωB97M-V": {"on_each_member's_sign": {"agree": 4, "disagree": 0}, "on_each_pair's_order": {"agree": 6, "disagree": 0}, "mean_difference": 18.6, "mean_absolute_difference_as_percent_of_the_mean_size": 19.1, "mean_absolute_difference_in_changes_between_members_as_percent_of_their_mean_size": 13.7}, "ωB97M-V in C-PCM against ωB97M-V": {"on_each_member's_sign": {"agree": 4, "disagree": 0}, "on_each_pair's_order": {"agree": 6, "disagree": 0}, "mean_difference": 6.25, "mean_absolute_difference_as_percent_of_the_mean_size": 6.4, "mean_absolute_difference_in_changes_between_members_as_percent_of_their_mean_size": 6.6}}}, {"quantity": "the path's highest free energy above the separate reactants at 25 °C, in kJ/mol", "methods_and_checks": ["Each cluster is a free molecule, whose name gives the bond that breaks after a dash, or as atoms 1 and 2 of its SMILES, and one step's rate isn't a film's etch rate. The functionals' values are def2-TZVPD single points by PySCF 2.15.1, in SMD water unless another continuum is named, on B3LYP-D4's structures, which a learned potential proposed, and with B3LYP-D4's vibrations. Any CCSD(T) is Psi4 1.11's DLPNO, with MP2's correction to the basis limit and ωB97M-V's solvation. The separate reactants are the cluster alone, and the etchant with its waters, each at 1 mol/L but for water, which is pure. Every method's barrier is along the path whose top is the lowest found by ωB97M-V, though it may start from a minimum beside that path, and every method's highest free energy is on that same path, which needn't be the lowest by the other methods. These calculations missed their check against measurements. ωB97M-V's barriers are 13 kJ/mol (17%) off on average for molecules in water, and order 49 of 53 clearly different pairs rightly, but its differences are about as far off as the measured ones are large. Against films' etch rates it's 27 kJ/mol (30%) off for Si, Ge and their compounds, and 44 (54%) too low for metals' oxides. It orders only 24 of 35 clear pairs of films rightly, and wrongly makes nitride faster than silica in dilute HF, and Ge slower than Si in H₂O₂."], "members": [{"member": "Si(SiH₃)(OH)₂–SiH₃", "ωB97M-V": 62.9, "PBE0-D3(BJ)": 69.2, "r²SCAN-D4": 62.9, "LC-ωPBE-D3(BJ)": 88.5, "ωB97M-V in C-PCM": 71.1}, {"member": "Si(GeH₃)(OH)₂–GeH₃", "ωB97M-V": 54.5, "PBE0-D3(BJ)": 57.6, "r²SCAN-D4": 48.5, "LC-ωPBE-D3(BJ)": 67.4, "ωB97M-V in C-PCM": 63.3}, {"member": "Ge(SiH₃)(OH)₂–SiH₃", "ωB97M-V": 146.7, "PBE0-D3(BJ)": 140.0, "r²SCAN-D4": 137.1, "LC-ωPBE-D3(BJ)": 160.4, "ωB97M-V in C-PCM": 148.9}, {"member": "Ge(GeH₃)(OH)₂–GeH₃", "ωB97M-V": 125.0, "PBE0-D3(BJ)": 126.2, "r²SCAN-D4": 118.2, "LC-ωPBE-D3(BJ)": 147.0, "ωB97M-V in C-PCM": 130.8}], "agreement": {"margin": 4.0, "all methods": {"on_each_member's_sign": {"agree": 4, "disagree": 0}, "on_each_pair's_order": {"agree": 6, "disagree": 0}}, "PBE0-D3(BJ) against ωB97M-V": {"on_each_member's_sign": {"agree": 4, "disagree": 0}, "on_each_pair's_order": {"agree": 6, "disagree": 0}, "mean_difference": 0.975, "mean_absolute_difference_as_percent_of_the_mean_size": 4.4, "mean_absolute_difference_in_changes_between_members_as_percent_of_their_mean_size": 12.1}, "r²SCAN-D4 against ωB97M-V": {"on_each_member's_sign": {"agree": 4, "disagree": 0}, "on_each_pair's_order": {"agree": 6, "disagree": 0}, "mean_difference": -5.6, "mean_absolute_difference_as_percent_of_the_mean_size": 5.8, "mean_absolute_difference_in_changes_between_members_as_percent_of_their_mean_size": 8.7}, "LC-ωPBE-D3(BJ) against ωB97M-V": {"on_each_member's_sign": {"agree": 4, "disagree": 0}, "on_each_pair's_order": {"agree": 6, "disagree": 0}, "mean_difference": 18.6, "mean_absolute_difference_as_percent_of_the_mean_size": 19.1, "mean_absolute_difference_in_changes_between_members_as_percent_of_their_mean_size": 13.7}, "ωB97M-V in C-PCM against ωB97M-V": {"on_each_member's_sign": {"agree": 4, "disagree": 0}, "on_each_pair's_order": {"agree": 6, "disagree": 0}, "mean_difference": 6.25, "mean_absolute_difference_as_percent_of_the_mean_size": 6.4, "mean_absolute_difference_in_changes_between_members_as_percent_of_their_mean_size": 6.6}}}, {"quantity": "the free energy of the whole reaction with the neutral reagent, between separate molecules with no explicit water at 25 °C, in kJ/mol", "methods_and_checks": ["Each cluster is a free molecule, whose name gives the bond that breaks after a dash, or as atoms 1 and 2 of its SMILES, and one step's rate isn't a film's etch rate. The functionals' values are def2-TZVPD single points by PySCF 2.15.1, in SMD water unless another continuum is named, on B3LYP-D4's structures, which a learned potential proposed, and with B3LYP-D4's vibrations. Any CCSD(T) is Psi4 1.11's DLPNO, with MP2's correction to the basis limit and ωB97M-V's solvation. The separate reactants are the cluster alone, and the etchant with its waters, each at 1 mol/L but for water, which is pure.", "Against eight measured equilibria, ωB97M-V's net reactions are 28 kJ/mol (109%) too favourable for the four in which HF replaces a borate's OH, and 6 (47%) off on average for the rest.", "Against the NBS tables (Wagman et al., J. Phys. Chem. Ref. Data 11, Suppl. 2, 1982), ωB97M-V in SMD hydrates a lone HF 14 kJ/mol (43%) too weakly, and a water 4 kJ/mol (16%) too strongly, which by itself makes the side with HF too high."], "members": [{"member": "Si(SiH₃)(OH)₂–SiH₃", "ωB97M-V": -163.4, "PBE0-D3(BJ)": -140.1, "r²SCAN-D4": -158.7, "LC-ωPBE-D3(BJ)": -147.7, "CCSD(T)": -158.3, "ωB97M-V in C-PCM": -165.0}, {"member": "Si(GeH₃)(OH)₂–GeH₃", "ωB97M-V": -146.1, "PBE0-D3(BJ)": -128.3, "r²SCAN-D4": -145.7, "LC-ωPBE-D3(BJ)": -135.7, "CCSD(T)": -141.7, "ωB97M-V in C-PCM": -146.4}, {"member": "Ge(SiH₃)(OH)₂–SiH₃", "ωB97M-V": -73.9, "PBE0-D3(BJ)": -56.6, "r²SCAN-D4": -72.8, "LC-ωPBE-D3(BJ)": -64.5, "CCSD(T)": -65.0, "ωB97M-V in C-PCM": -73.4}, {"member": "Ge(GeH₃)(OH)₂–GeH₃", "ωB97M-V": -57.6, "PBE0-D3(BJ)": -43.6, "r²SCAN-D4": -58.6, "LC-ωPBE-D3(BJ)": -52.6, "CCSD(T)": -48.6, "ωB97M-V in C-PCM": -55.9}], "agreement": {"margin": 4.0, "all methods": {"on_each_member's_sign": {"agree": 4, "disagree": 0}, "on_each_pair's_order": {"agree": 6, "disagree": 0}}, "PBE0-D3(BJ) against ωB97M-V": {"on_each_member's_sign": {"agree": 4, "disagree": 0}, "on_each_pair's_order": {"agree": 6, "disagree": 0}, "mean_difference": 18.1, "mean_absolute_difference_as_percent_of_the_mean_size": 16.4, "mean_absolute_difference_in_changes_between_members_as_percent_of_their_mean_size": 7.3}, "r²SCAN-D4 against ωB97M-V": {"on_each_member's_sign": {"agree": 4, "disagree": 0}, "on_each_pair's_order": {"agree": 6, "disagree": 0}, "mean_difference": 1.3, "mean_absolute_difference_as_percent_of_the_mean_size": 1.6, "mean_absolute_difference_in_changes_between_members_as_percent_of_their_mean_size": 4.6}, "LC-ωPBE-D3(BJ) against ωB97M-V": {"on_each_member's_sign": {"agree": 4, "disagree": 0}, "on_each_pair's_order": {"agree": 6, "disagree": 0}, "mean_difference": 10.1, "mean_absolute_difference_as_percent_of_the_mean_size": 9.2, "mean_absolute_difference_in_changes_between_members_as_percent_of_their_mean_size": 8.5}, "CCSD(T) against ωB97M-V": {"on_each_member's_sign": {"agree": 4, "disagree": 0}, "on_each_pair's_order": {"agree": 6, "disagree": 0}, "mean_difference": 6.85, "mean_absolute_difference_as_percent_of_the_mean_size": 6.2, "mean_absolute_difference_in_changes_between_members_as_percent_of_their_mean_size": 4.5}, "ωB97M-V in C-PCM against ωB97M-V": {"on_each_member's_sign": {"agree": 4, "disagree": 0}, "on_each_pair's_order": {"agree": 6, "disagree": 0}, "mean_difference": 0.075, "mean_absolute_difference_as_percent_of_the_mean_size": 0.9, "mean_absolute_difference_in_changes_between_members_as_percent_of_their_mean_size": 2.7}}}]}